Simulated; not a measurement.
{"formula": "MnP", "space_group": "Pnma", "property": "relaxed structure and formation energy", "method": {"name": "r²SCAN", "program": "dft", "known_error": "On magnetic metals in our tests, it missed measured formation enthalpies by 0.08 eV per atom and volumes by 2% on average. Its competing phases and elements may have used one too. Put on one zero, their energies agreed within 0.13 meV per atom in nine of ten, but about one magnetic run in fifty ended in another state."}, "notes": ["A learned potential took the relaxation's first steps, and DFT finished it. No distortion of lower symmetry was looked for, except any that an order of spins or orbitals brings, so the crystal may be unstable against one.", "The hull is built from a list of measured and predicted phases of these elements, in the same method. Most of those were relaxed by a learned potential and then loosely by DFT, which in a few left the potential's cell as it was.", "In our tests the cohesive energies of 22 transition metals missed by 0.4 eV per atom on average, and a compound carries its elements' errors in proportion.", "The states at the Fermi level are averaged over about 0.1 eV.", "The formation energy is relative to antiferromagnetic δ-Mn (lower in r²SCAN than its usual form) and black P (measured enthalpies usually start from red P or else from white P, which lies higher).", "r²SCAN can give a metal moments that are too large, or that the real one lacks, and can choose the wrong order."], "caution": "Some of these results are doubtful; see the notes after them.", "structure": {"cell": {"a": 5.222, "b": 3.216, "c": 5.877}, "sites": [["Mn", "4c", 0.0037, 0.25, 0.1969], ["P", "4c", 0.1868, 0.25, 0.57]], "relaxed_in": "r²SCAN", "before_relaxation": {"source": "a measured one from the Crystallography Open Database", "space_group": "Pnma", "cell": {"a": 5.26, "b": 3.173, "c": 5.916}, "sites": [["Mn", "4c", 0.005, 0.25, 0.2], ["P", "4c", 0.19, 0.25, 0.57]]}}, "values": {"formation_energy_eV_per_atom": -0.558, "energy_above_hull_meV_per_atom": 0, "cohesive_energy_eV_per_atom": 3.87, "band_gap_eV": 0.0, "states_at_fermi_level_per_eV_per_atom": 0.47, "unenhanced_sommerfeld_coefficient_mJ_per_K2_per_mol_of_atoms": 1.11, "density_g_per_cm3": 5.78, "volume_Å3_per_atom": 12.34, "magnetic_order": "antiferromagnetic", "kind_of_order_is_decided_in_this_method": true, "net_moment_μB_per_formula_unit": 0.0, "dimensions_of_bonding": 3, "is_polar": false, "nearest_neighbours_Å": {"Mn–P": 2.28}, "neighbours": {"Mn": "6 P at 2.28 to 2.40 Å and 4 Mn (2 at 2.68 and 2 at 2.82 Å) [MnP₆ octahedron, angles 68 to 106°]", "P": "6 Mn at 2.28 to 2.40 Å and 2 P at 2.66 Å"}, "lowest_mixture_of_other_formulas": [{"formula": "Mn4P3", "space_group": "C2/m", "share_of_atoms": 0.808, "formation_energy_eV_per_atom": -0.55, "structure_is_by_analogy": true}, {"formula": "MnP4", "space_group": "P-1", "share_of_atoms": 0.192, "formation_energy_eV_per_atom": -0.347, "structure_is_from": "the Materials Project"}], "energy_above_that_mixture_meV_per_atom": -47}, "measured": ["Measured at an unlisted temperature: a = 5.260 Å, b = 3.173 Å and c = 5.916 Å (Wyckoff, Crystal Structures, volume 1, 1963; COD 9008934). The relaxed volume is the same. In the measured cell, the relaxed fractional coordinates put every atom within 0.02 Å of its measured place.", "The measured magnetic order is antiferromagnetic, helical (quoted by Liu et al., arXiv:1901.04662, 2019).", "The measured net moment is about 1.29 μB per formula unit, in the ferromagnetic phase, which becomes helical below 50 K (quoted by Khasanov et al., arXiv:1701.08699, 2017).", "The measured ordered moment of its Mn atoms is about 1.29 μB, in the ferromagnetic phase (quoted by Khasanov et al., arXiv:1603.03367, 2016).", "The measured Curie temperature is 290.5 K, by magnetisation measurements, on a single crystal (Zhigadlo et al., arXiv:1705.10491, 2017).", "The measured direction of the moments is perpendicular to the 5.92 Å axis, rotating in a double helix, below about 50 K (quoted by Cheng et al., arXiv:1412.7883, 2014).", "The measured melting point is about 1410 K (quoted by Zhigadlo et al., arXiv:1705.10491, 2017).", "The measured Sommerfeld coefficient is about 8.3 mJ/K² per mole of formula units (quoted by Wu et al., National Science Review, 2019).", "The measured binding energy of the core level of its P atoms is 129.2 eV, for the 2p3/2 line, counted from the Fermi level, by x-ray photoemission, on a polycrystal (Grosvenor, thesis, 2008).", "A real order can be non-collinear, or repeat over a longer distance than any of the few arrangements that are calculated.", "A measured moment includes the orbital part, which a calculation without spin–orbit coupling leaves out.", "An ordered moment that is measured by neutrons includes the orbital part, and in an antiferromagnet is lowered by zero-point fluctuations of the spins, while a calculated one is the spin within a sphere.", "Measured: Sommerfeld coefficient 4.15 mJ/(K² mol of atoms) (roughly).", "Measured: density 5.71 g/cm³.", "Measured: density 5.776 g/cm³ (X-ray).", "Measured: formation enthalpy -103.9 kJ/mol (powder).", "Measured: formation enthalpy -113 kJ/mol (B31, 298 K).", "Measured: formation enthalpy -96.3 kJ/mol (powder).", "Measured: saturation moment per atom 0.6 μB.", "Measured: saturation moment per atom 0.65 μB (single crystal, 0 K).", "Measured: saturation moment per atom 0.645 μB (0 K).", "Measured: volume 12.34 Å³/atom (diffraction)."], "notes_on_the_results": {"notes": ["Through its 6 P, Mn shares faces with 2 Mn, edges with 6 Mn, and corners with 12 Mn (Mn–P–Mn 124 to 135°).", "Another structure of this formula, one from the Materials Project in space group P6_3/mmc, lies 1 meV per atom above the crystal, which counts as a tie, and its volume is about 14% larger.", "The relaxed crystal is itself among the listed phases, one from the Materials Project, and the Materials Project or the COD lists a sample in its space group.", "In its magnetic order, a distortion shifts atoms by up to 0.02 Å, which is averaged out in the structure that is given."]}, "run_times": {"relaxation_and_ground_state": ["r²SCAN single point, 13 runs (8 atoms): from 4 s (90 k-points, spin-polarised) to 14 s (400 k-points, spin-polarised, light settings) on 4 vCPUs, summing to 1.9 min.", "r²SCAN single point, 19 runs (spin-polarised): from 6 s (8 atoms, 450 k-points, light settings) to 47 s (16 atoms, 252 k-points, light settings) on 16 vCPUs, summing to 3.6 min.", "r²SCAN relaxation, 8 runs (spin-polarised): from 7 s (8 atoms, 400 k-points, 6 steps) to 32 s (16 atoms, 192 k-points, 12 steps) on 16 vCPUs, summing to 2.4 min.", "r²SCAN single point (8 atoms, 450 k-points, spin-polarised, light settings): 32 s on 4 vCPUs (Intel Xeon).", "r²SCAN single point with band energies (16 atoms, 450 k-points, bands at 336 k-points, spin-polarised): 30 s on 16 vCPUs (AMD EPYC).", "Together these used 1.9 vCPU-hours."]}}